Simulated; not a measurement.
{"formula": "Ca2LaIn3", "space_group": "Cmmm", "property": "relaxed structure and formation energy", "method": {"name": "r²SCAN", "program": "dft", "known_error": "On alloys and other crystals with few anions or none in our tests, it missed measured formation enthalpies by 0.05 eV per atom and volumes by 1.5% on average. Its competing phases and elements may have used one too. Put on one zero, their energies agreed within 0.13 meV per atom in nine of ten, but about one magnetic run in fifty ended in another state."}, "notes": ["A learned potential took the relaxation's first steps, and DFT finished it. No distortion of lower symmetry was looked for, except any that an order of spins or orbitals brings, so the crystal may be unstable against one.", "The hull is built from a list of measured and predicted phases of these elements, in the same method. Most of those were relaxed by a learned potential and then loosely by DFT, which in a few left the potential's cell as it was.", "The states at the Fermi level are averaged over about 0.1 eV.", "A label such as Ca1 counts that element's sites, in the structure's order.", "The formation energy is relative to fcc Ca, double hcp La and tetragonal In.", "Our list of phases has no other structure of this formula, so none was compared."], "values": {"formation_energy_eV_per_atom": -0.605, "energy_above_hull_meV_per_atom": 6, "cohesive_energy_eV_per_atom": 3.15, "band_gap_eV": 0.0, "states_at_fermi_level_per_eV_per_atom": 0.43, "unenhanced_sommerfeld_coefficient_mJ_per_K2_per_mol_of_atoms": 1.01, "density_g_per_cm3": 5.33, "volume_Å3_per_atom": 29.26, "magnetic_order": "none", "dimensions_of_bonding": 3, "is_polar": false, "nearest_neighbours_Å": {"Ca–In": 3.28, "La–In": 3.37}, "neighbours": {"Ca1": "8 In (4 at 3.28 and 4 at 3.32 Å) and 6 Ca (2 at 3.89 and 4 at 3.90 Å)", "Ca2": "8 In (4 at 3.41 and 4 at 3.44 Å), 4 La at 3.80 Å and 2 Ca at 3.89 Å", "Ca3": "8 In (2 at 3.30 and 6 at 3.31 Å), 4 Ca (2 at 3.84 and 2 at 3.90 Å) and 2 La at 3.89 Å", "La": "8 In (2 at 3.37, 4 at 3.40 and 2 at 3.50 Å), 4 Ca (2 at 3.80 and 2 at 3.89 Å) and 2 La at 4.03 Å", "In1": "6 Ca (2 at 3.28, 2 at 3.31 and 2 at 3.44 Å), 2 La at 3.37 Å and 1 In at 3.61 Å", "In2": "5 Ca at 3.30 to 3.41 Å, 3 La (2 at 3.40 and 1 at 3.50 Å) and 1 In at 3.74 Å"}, "lowest_mixture_of_other_formulas": [{"formula": "CaIn", "space_group": "I4/mmm", "share_of_atoms": 0.667, "formation_energy_eV_per_atom": -0.586, "structure_is_from": "the Materials Project"}, {"formula": "LaIn", "space_group": "I4/mmm", "share_of_atoms": 0.333, "formation_energy_eV_per_atom": -0.66, "structure_is_from": "our own calculations"}], "energy_above_that_mixture_meV_per_atom": 6}, "structure": {"cell": {"a": 5.474, "b": 16.49, "c": 7.78}, "sites": [["Ca", "2a", 0, 0, 0], ["Ca", "2d", 0, 0, 0.5], ["Ca", "4i", 0, 0.3316, 0], ["La", "4j", 0, 0.3398, 0.5], ["In", "4l", 0, 0.5, 0.2319], ["In", "8n", 0, 0.1665, 0.2401]], "relaxed_in": "r²SCAN", "before_relaxation": {"source": "a calculated one from the Alexandria database", "space_group": "Cmmm", "cell": {"a": 5.487, "b": 16.513, "c": 7.815}, "sites": [["Ca", "2a", 0, 0, 0], ["Ca", "2d", 0, 0, 0.5], ["Ca", "4i", 0, 0.3319, 0], ["La", "4j", 0, 0.3391, 0.5], ["In", "4l", 0, 0.5, 0.2354], ["In", "8n", 0, 0.1668, 0.2415]]}}, "notes_on_the_results": {"notes": ["The relaxed crystal is itself among the listed phases, one from Alexandria.", "No lower state came from starting with parallel or opposed spins."]}, "run_times": {"relaxation_and_ground_state": ["The learned potential PET-MAD, first guess at the structure, which DFT may not use (12 atoms): 17 s on 4 vCPUs (AMD EPYC).", "r²SCAN single point, 4 runs (12 atoms): from 9 s (120 k-points, light settings) to 20 s (160 k-points, light settings) on 4 vCPUs (AMD EPYC), summing to 65 s.", "r²SCAN single point, 8 runs: from 12 s (12 atoms, 120 k-points, spin-polarised, light settings) to 31 s (24 atoms, 72 k-points, spin-polarised, light settings) on 16 vCPUs (AMD EPYC), summing to 2.3 min.", "r²SCAN relaxation (12 atoms, 144 k-points, 5 steps): 15 s on 16 vCPUs (AMD EPYC).", "r²SCAN single point with band energies (12 atoms, 144 k-points, bands at 116 k-points): 20 s on 16 vCPUs (AMD EPYC).", "Together these used 52 vCPU-minutes."]}}